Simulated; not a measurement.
{"formula": "Hg2ReF6", "space_group": "P-31m", "property": "altermagnetism and spin splitting", "method": {"name": "r²SCAN+rVV10", "program": "dft", "known_error": "Its classing of a given order agreed with a second analysis for all 137 antiferromagnets in our tests, so it is as sure as the calculated order and structure."}, "notes": ["These values belong to the calculated collinear order, which may well not be the real one, and another order would have others.", "The values leave out spin–orbit coupling.", "The remaining notes are on the crystal's structure and ground state.", "Without a U, r²SCAN+rVV10 can turn an insulating oxide or halide with moments into a metal.", "The magnetic orders were compared without spin–orbit coupling, which is strong on Re, and can change which is lowest.", "r²SCAN+rVV10 can give a metal moments that are too large, or that the real one lacks, and can choose the wrong order."], "caution": "The crystal's structure or ground state is in some doubt; see the notes after the results.", "structure": {"cell": {"a": 4.874, "c": 7.149}, "sites": [["Hg", "2c", "1/3", "2/3", 0], ["Re", "1b", 0, 0, 0.5], ["F", "6k", 0.3088, 0, 0.3431]], "relaxed_in": "r²SCAN+rVV10", "starting_structure": "a calculated one from the Alexandria database"}, "values": {"is_altermagnet": false, "largest_spin_moment_within_a_sphere_μB": 0.79}, "ground_state": {"method": "r²SCAN+rVV10", "program": "dft", "energy_above_hull_meV_per_atom": 20, "magnetic_order": "antiferromagnetic", "kind_of_order_is_decided_in_this_method": false}, "notes_on_the_results": {"notes": ["In the calculated order, spins are opposed in 2/3 of the Re–Re pairs at 4.87 Å. The real crystal's pattern can be another.", "It isn't an altermagnet, since a translation takes one spin's atoms to the other's, which makes the two spins' bands the same at every k-point. None of the orders that were searched is one.", "The remaining notes are on the crystal's structure and ground state.", "The crystal lies 20 meV per atom above another structure of this formula, one from our own calculations in space group C2/m.", "The magnetic order is undecided, since the lowest states are too close to rank with confidence.", "In its magnetic order, a distortion strains the crystal by up to 0.8% and shifts atoms by up to 0.08 Å, which is averaged out in the structure that is given."]}}